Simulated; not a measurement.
{"formula": "Sr5Pd2Au2", "space_group": "Cmce", "property": "plasma frequency and Fermi velocity", "method": {"name": "r²SCAN", "program": "The DFT code and BoltzTraP2 26.3.1", "known_error": "In our tests on 28 metals, its plasma frequencies missed the measured ones by 13% in the median and were mostly too high, most of all in the magnets Fe and FeSn, at 1.7 and 2.6 times the measured."}, "notes": ["BoltzTraP2 interpolated the bands from 509 irreducible k-points. The sums over the Fermi surface are at 300 K, without spin–orbit coupling. The plasma frequency is Drude's, unscreened. All electrons are taken to have one mean free path λ, which isn't calculated. Correlations that make electrons heavier are left out."], "structure": {"cell": {"a": 16.078, "b": 8.22, "c": 8.227}, "sites": [["Sr", "4a", 0, 0, 0], ["Sr", "16g", 0.1353, 0.1695, 0.3351], ["Pd", "8f", 0, 0.1198, 0.6197], ["Au", "8d", 0.2005, 0, 0]], "relaxed_in": "r²SCAN", "starting_structure": "a calculated one from the Alexandria database"}, "values": {"plasma_frequency_eV": 2.35, "rms_fermi_velocity_1e5_m_per_s": 3.56, "resistivity_times_mean_free_path_1e-16_ohm_m2": 34.4, "lowest_plasma_frequency_eV": 2.3, "highest_plasma_frequency_eV": 2.38, "resistivity_times_mean_free_path_along_best_axis_1e-16_ohm_m2": 33.1, "resistivity_times_mean_free_path_along_worst_axis_1e-16_ohm_m2": 35.2}, "ground_state": {"method": "r²SCAN", "program": "dft", "energy_above_hull_meV_per_atom": 20, "magnetic_order": "none"}, "notes_on_the_results": {"notes": ["The plasma frequency is 2.38 eV along b, 2.36 along a and 2.30 along c, with a root mean square of 2.35. On their own k-mesh, these sums have 0.50 states per eV and atom at the Fermi level.", "The resistivity times λ is 33.1 × 10⁻¹⁶ Ω m² along b, 34.8 along a and 35.2 along c, with a harmonic mean of 34.4."]}, "run_times": {"this_property": ["r²SCAN single point with band energies, 7 runs (18 atoms, 90 k-points): from 15 s (bands at 36 k-points) to 1.7 min (bands at 320 k-points) on 16 vCPUs, summing to 6.7 min.", "BoltzTraP2, band interpolation and Boltzmann transport, 4 runs (18 atoms): from 3 s (7 bands, 207 irreducible k-points) to 6 s (8 bands, 509 irreducible k-points) on 4 vCPUs (Intel Xeon), summing to 17 s.", "Together these used 1.8 vCPU-hours."]}}